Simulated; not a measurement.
{"formula": "C16H13BrOS", "space_group": "Cc", "property": "relaxed structure and formation energy", "method": {"name": "r²SCAN+rVV10", "program": "dft", "known_error": "On molecular and organic crystals with hydrogen in our tests, none with a Hubbard U, it put 14 formation energies 0.1 eV per atom below their measured enthalpies, and made volumes 5% too small, on average. Its competing phases and elements may have used any of our builds. Put on one zero, their energies agreed within 0.13 meV per atom in nine of ten, but about one magnetic run in fifty ended in another state."}, "notes": ["The hull is built from a list of measured and predicted phases of these elements, in the same method. Most of those were relaxed by a learned potential and then loosely by DFT, which in a few left the potential's cell as it was.", "The formation energy leaves out zero-point energy, which matters with so much hydrogen.", "The cohesive energy is relative to free atoms, and not to free molecules.", "An organic compound can lie far above the hull and still keep, since its bonds change only over high barriers.", "The groups are judged by their atoms' distances, and leave out bonds to metals.", "A label such as C1 counts that element's sites, in the structure's order.", "The formation energy is relative to graphite, H₂ molecules, O₂ molecules, orthorhombic S₈ and solid Br₂.", "Our list of phases has no other structure of this formula, so none was compared."], "caution": "Some of these results are doubtful; see the notes after them.", "values": {"formation_energy_eV_per_atom": -0.04, "energy_above_hull_meV_per_atom": 190, "cohesive_energy_eV_per_atom": 5.08, "band_gap_eV": 1.86, "gap_is_direct": true, "least_direct_gap_eV": 1.86, "density_g_per_cm3": 1.67, "volume_Å3_per_atom": 10.36, "magnetic_order": "none", "covalent_groups_of_non_metals_per_formula_unit": {"C16H13BrOS": 1}, "dimensions_of_bonding": 0, "is_polar": true, "nearest_neighbours_Å": {"C–H": 1.08, "C–O": 1.23, "C–C": 1.35, "C–S": 1.75, "C–Br": 1.9}, "neighbours": {"C1, C2, C3, C5, C6, C9, C10, C11, C12 and C16": "1 H at 1.08 to 1.09 Å and 2 C at 1.35 to 1.46 Å (C–C–C 118 to 127°)", "C4 and C8": "3 C at 1.40 to 1.49 Å", "C7": "1 O at 1.23 Å and 2 C at 1.46 and 1.49 Å", "C13": "2 C at 1.39 Å (122° apart) and 1 Br at 1.90 Å", "C14": "3 H at 1.09 Å and 1 S at 1.80 Å", "C15": "2 C at 1.40 and 1.41 Å (119° apart) and 1 S at 1.75 Å", "H1, H2, H3, H4, H5, H6, H7, H8, H9, H10, H11, H12 and H13": "1 C at 1.08 to 1.09 Å", "O": "1 C at 1.23 Å", "S": "2 C at 1.75 and 1.80 Å (102° apart)", "Br": "1 C at 1.90 Å"}, "lowest_mixture_of_other_formulas": [{"formula": "C", "share_of_atoms": 0.422}, {"formula": "CH4", "space_group": "I-43m", "share_of_atoms": 0.391, "formation_energy_eV_per_atom": -0.258, "structure_is_from": "the Materials Project"}, {"formula": "(H3O)Br", "space_group": "R3m", "share_of_atoms": 0.156, "formation_energy_eV_per_atom": -0.827, "structure_is_from": "the Materials Project"}, {"formula": "S", "share_of_atoms": 0.031}], "energy_above_that_mixture_meV_per_atom": 190}, "structure": {"cell": {"a": 33.617, "b": 6.817, "c": 5.784, "beta": 90.05}, "sites": [["C", "4a", 0, 0.17, 0], ["C", "4a", 0.006, 0.3305, 0.4377], ["C", "4a", 0.0369, 0.1906, 0.1013], ["C", "4a", 0.0407, 0.2695, 0.325], ["C", "4a", 0.0779, 0.2782, 0.45], ["C", "4a", 0.1145, 0.2325, 0.3707], ["C", "4a", 0.1484, 0.2314, 0.5297], ["C", "4a", 0.1891, 0.2364, 0.4283], ["C", "4a", 0.1962, 0.311, 0.2074], ["C", "4a", 0.2213, 0.1753, 0.5635], ["C", "4a", 0.2348, 0.328, 0.1243], ["C", "4a", 0.26, 0.1876, 0.4814], ["C", "4a", 0.266, 0.2653, 0.2621], ["C", "4a", 0.3846, 0.221, 0.6835], ["C", "4a", 0.4654, 0.2704, 0.6166], ["C", "4a", 0.4688, 0.1885, 0.8372], ["H", "4a", 0.0083, 0.3932, 0.6093], ["H", "4a", 0.0631, 0.1406, 0.0084], ["H", "4a", 0.0758, 0.3228, 0.6304], ["H", "4a", 0.1196, 0.1942, 0.1911], ["H", "4a", 0.1718, 0.3574, 0.0975], ["H", "4a", 0.2154, 0.117, 0.7343], ["H", "4a", 0.2403, 0.3888, 0.9546], ["H", "4a", 0.2848, 0.1383, 0.5859], ["H", "4a", 0.3554, 0.2477, 0.6078], ["H", "4a", 0.3881, 0.0648, 0.7197], ["H", "4a", 0.3877, 0.3072, 0.8415], ["H", "4a", 0.4429, 0.14, 0.9324], ["H", "4a", 0.4975, 0.3953, 0.3298], ["O", "4a", 0.1443, 0.2276, 0.7414], ["S", "4a", 0.4201, 0.3046, 0.473], ["Br", "4a", 0.3185, 0.2847, 0.1416]], "relaxed_in": "r²SCAN+rVV10", "before_relaxation": {"source": "a measured one from the Crystallography Open Database", "space_group": "Cc", "cell": {"a": 33.729, "b": 6.95, "c": 5.849, "beta": 90.87}, "sites": [["C", "4a", 0, 0.1685, 0], ["C", "4a", 0.0074, 0.3302, 0.4309], ["C", "4a", 0.0368, 0.1873, 0.1001], ["C", "4a", 0.0416, 0.2678, 0.3218], ["C", "4a", 0.08, 0.2757, 0.4451], ["C", "4a", 0.1151, 0.2254, 0.3654], ["C", "4a", 0.1501, 0.2266, 0.5211], ["C", "4a", 0.1904, 0.235, 0.4214], ["C", "4a", 0.1964, 0.3113, 0.203], ["C", "4a", 0.2229, 0.1735, 0.5523], ["C", "4a", 0.2348, 0.329, 0.1198], ["C", "4a", 0.2606, 0.1863, 0.4714], ["C", "4a", 0.2664, 0.268, 0.2524], ["C", "4a", 0.3852, 0.2242, 0.6817], ["C", "4a", 0.4658, 0.2691, 0.6147], ["C", "4a", 0.4699, 0.1864, 0.8312], ["H", "4a", 0.0099, 0.3861, 0.5787], ["H", "4a", 0.0595, 0.1456, 0.0197], ["H", "4a", 0.0795, 0.3217, 0.598], ["H", "4a", 0.1177, 0.1891, 0.2098], ["H", "4a", 0.1744, 0.3509, 0.1115], ["H", "4a", 0.2187, 0.1218, 0.7003], ["H", "4a", 0.239, 0.3828, 0.9728], ["H", "4a", 0.2825, 0.1413, 0.5603], ["H", "4a", 0.3581, 0.2445, 0.6225], ["H", "4a", 0.3891, 0.0873, 0.7147], ["H", "4a", 0.3891, 0.299, 0.8222], ["H", "4a", 0.4472, 0.1419, 0.9098], ["H", "4a", 0.4974, 0.387, 0.352], ["O", "4a", 0.1465, 0.2237, 0.7318], ["S", "4a", 0.4202, 0.3009, 0.4718], ["Br", "4a", 0.3183, 0.2874, 0.1357]]}}, "measured": ["Measured at 100 K: a = 33.729 Å, b = 6.950 Å, c = 5.849 Å and β = 90.87° (Butcher et al., Acta Crystallographica E, 2007; COD 2215110). The relaxed volume is 3.3% smaller. In the measured cell, the relaxed fractional coordinates put every atom but H within 0.06 Å of its measured place, and every H within 0.20 Å. A measured place of H is often rough, above all where it was found with X-rays, which hardly see H and put it too near the atom that it is bonded to."], "notes_on_the_results": {"notes": ["DFT reaches this structure both by itself and after a learned potential has taken the relaxation's first steps. No distortion of lower symmetry was looked for, except any that an order of spins or orbitals brings, so the crystal may be unstable against one.", "The strongest bonds, judged by their lengths, form separate C₁₆H₁₃OSBr groups, and the shortest contact between those is H–H at 2.37 Å. Between atoms other than H it is C–O at 3.26 Å.", "No moments survive from a start with parallel spins.", "The band gap is direct, at Γ. The valence bands are as high at the zone-boundary point k = (1, 0, 0), to within 0.01 eV. Here k is in the reciprocal axes of the conventional cell.", "In our tests on crystals of molecules, so narrow a gap in r²SCAN+rVV10 was typically 25 to 40% narrower than HSE06's, which may itself be too narrow."]}, "run_times": {"relaxation_and_ground_state": ["The learned potential PET-MAD, first guess at the structure, which DFT may not use (64 atoms): 30 s on 4 vCPUs (Intel Xeon).", "r²SCAN+rVV10 single point, 2 runs (64 atoms, spin-polarised): 17 s (12 k-points) and 20 s (20 k-points) on 16 vCPUs (AMD EPYC).", "r²SCAN+rVV10 relaxation, 5 runs (64 atoms): from 10 s (20 k-points, 2 steps) to 39 s (12 k-points, 13 steps) on 16 vCPUs (AMD EPYC), summing to 2.1 min.", "r²SCAN+rVV10 single point with band energies, 2 runs (64 atoms, 20 k-points): 16 s (bands at 10 k-points) and 27 s (bands at 33 k-points) on 16 vCPUs (Intel Xeon).", "Together these used 56 vCPU-minutes."]}}